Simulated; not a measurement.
{"formula": "LaPd5As2", "space_group": "Immm", "property": "plasma frequency and Fermi velocity", "method": {"name": "r²SCAN", "program": "The DFT code and BoltzTraP2 26.3.1", "known_error": "In our tests on 28 metals, its plasma frequencies missed the measured ones by 13% in the median and were mostly too high, most of all in the magnets Fe and FeSn, at 1.7 and 2.6 times the measured."}, "notes": ["BoltzTraP2 interpolated the bands from 1976 irreducible k-points. The sums over the Fermi surface are at 300 K, without spin–orbit coupling. The plasma frequency is Drude's, unscreened. All electrons are taken to have one mean free path λ, which isn't calculated. Correlations that make electrons heavier are left out."], "values": {"plasma_frequency_eV": 2.97, "rms_fermi_velocity_1e5_m_per_s": 3.35, "resistivity_times_mean_free_path_1e-16_ohm_m2": 19.9, "lowest_plasma_frequency_eV": 2.84, "highest_plasma_frequency_eV": 3.2, "resistivity_times_mean_free_path_along_best_axis_1e-16_ohm_m2": 16.7, "resistivity_times_mean_free_path_along_worst_axis_1e-16_ohm_m2": 23.5}, "structure": {"cell": {"a": 4.18, "b": 7.157, "c": 9.618}, "sites": [["La", "2a", 0, 0, 0], ["Pd", "2d", 0.5, 0, 0.5], ["Pd", "8l", 0, 0.1927, 0.351], ["As", "4j", 0.5, 0, 0.2501]], "relaxed_in": "r²SCAN", "starting_structure": "a calculated one from the Alexandria database"}, "ground_state": {"method": "r²SCAN", "program": "dft", "energy_above_hull_meV_per_atom": 34, "magnetic_order": "none"}, "notes_on_the_results": {"notes": ["The plasma frequency is 3.20 eV along b, 2.86 along a and 2.84 along c, with a root mean square of 2.97. On their own k-mesh, these sums have 0.54 states per eV and atom at the Fermi level.", "The resistivity times λ is 16.7 × 10⁻¹⁶ Ω m² along b, 20.9 along a and 23.5 along c, with a harmonic mean of 19.9."]}, "run_times": {"this_property": ["r²SCAN single point with band energies (8 atoms, 288 k-points, bands at 98 k-points): 19 s on 4 vCPUs (AMD EPYC).", "r²SCAN single point with band energies, 7 runs (8 atoms, 288 k-points): from 12 s (bands at 244 k-points) to 23 s (bands at 988 k-points) on 16 vCPUs (AMD EPYC), summing to 2.0 min.", "BoltzTraP2, band interpolation and Boltzmann transport, 4 runs (8 atoms, 5 bands): from 5 s (98 irreducible k-points) to 32 s (1,976 irreducible k-points) on 4 vCPUs (AMD EPYC), summing to 49 s.", "Together these used 36 vCPU-minutes."]}}